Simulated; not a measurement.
{"formula": "Ni2PtSb", "space_group": "P4/mmm", "property": "Bader charges", "method": {"name": "r²SCAN, with Bader's analysis of the density", "program": "our DFT code", "known_error": "In our tests on over 100 crystals, our DFT code's and VASP's mean charges of an element differed by 0.01 e in the median, and by about 0.3 e at most, in perchlorates, where our DFT code's match a calculation with all the electrons."}, "notes": ["A Bader charge is not an oxidation state: in a salt it's usually smaller, and in an alloy it also counts how the atoms share the space.", "Our own script averages the atoms' charges, and gives any maximum of the density on a bond between two like atoms of a non-metal or metalloid to those atoms.", "Electrons between the atoms, as in an electride, count as an atom's unless the density has a maximum there.", "The values leave out spin–orbit coupling."], "caution": "The crystal's structure or ground state is in some doubt; see the notes after the results.", "values": {"mean_charges_e": {"Ni": 0.11, "Pt": -0.78, "Sb": 0.57}, "mean_basin_volumes_Å3": {"Ni": 11.0, "Pt": 17.9, "Sb": 16.1}}, "structure": {"cell": {"a": 3.92, "c": 3.64}, "sites": [["Ni", "2e", 0, 0.5, 0.5], ["Pt", "1a", 0, 0, 0], ["Sb", "1c", 0.5, 0.5, 0]], "relaxed_in": "r²SCAN", "starting_structure": "a calculated one from the Alexandria database"}, "ground_state": {"method": "r²SCAN", "program": "our DFT code", "energy_above_hull_meV_per_atom": 101, "magnetic_order": "antiferromagnetic", "kind_of_order_is_decided_in_this_method": false}, "notes_on_the_results": {"notes": ["The remaining notes are on the crystal's structure and ground state.", "The magnetic order is undecided, since the lowest states are too close to rank with confidence. Only some starts reach its moments, and DFT often gives such a metal moments that the real one lacks, so this one's may not be real."]}, "run_times": {"this_property": ["Our DFT code, r²SCAN single point with Bader charges (8 atoms, 2,025 k-points, spin-polarised): 45 s on 16 vCPUs (AMD EPYC)."]}}